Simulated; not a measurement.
{"formula": "C18H14O4S3", "space_group": "P2_1", "property": "electric field gradients and quadrupole couplings", "method": {"name": "r²SCAN+rVV10", "program": "dft", "known_error": "In our tests on 74 crystals, 83 quadrupole couplings of various elements lay typically 10% from the measured ones, and within 25% four times in five, though small ones can be far off."}, "notes": ["The gradients are for atoms at rest. Vzz is the tensor's principal value of largest size. A coupling is the size of eQVzz/h, for the isotope's tabulated quadrupole moment Q (Stone, IAEA, INDC(NDS)-0833, 2021). A site's number counts its element's sites in the structure's order.", "Our tests had no ²H. Where water or a CH₃, NH₃ or NH₄ group turns, a measured coupling is an average, and can be far smaller.", "The remaining notes are on the crystal's structure and ground state.", "In a crystal of molecules, the gap in r²SCAN+rVV10 was typically 35 to 45% narrower than by G₀W₀ in our tests."], "caution": "Some of these results are doubtful; see the notes after them.", "values": {"sites": {"C1": {"Vzz_1e21_V_per_m2": 3.27, "asymmetry": 0.15}, "C2": {"Vzz_1e21_V_per_m2": 2.83, "asymmetry": 0.18}, "C3": {"Vzz_1e21_V_per_m2": 3.51, "asymmetry": 0.11}, "C4": {"Vzz_1e21_V_per_m2": -2.07, "asymmetry": 0.19}, "C5": {"Vzz_1e21_V_per_m2": 1.08, "asymmetry": 0.72}, "C6": {"Vzz_1e21_V_per_m2": -1.99, "asymmetry": 0.14}, "C7": {"Vzz_1e21_V_per_m2": 3.14, "asymmetry": 0.17}, "C8": {"Vzz_1e21_V_per_m2": 1.93, "asymmetry": 0.13}, "C9": {"Vzz_1e21_V_per_m2": 2.27, "asymmetry": 0.64}, "C10": {"Vzz_1e21_V_per_m2": 3.28, "asymmetry": 0.42}, "C11": {"Vzz_1e21_V_per_m2": 3.43, "asymmetry": 0.28}, "C12": {"Vzz_1e21_V_per_m2": 1.69, "asymmetry": 0.44}, "C13": {"Vzz_1e21_V_per_m2": 2.2, "asymmetry": 0.15}, "C14": {"Vzz_1e21_V_per_m2": -2.51, "asymmetry": 0.18}, "C15": {"Vzz_1e21_V_per_m2": 2.47, "asymmetry": 0.49}, "C16": {"Vzz_1e21_V_per_m2": 1.02, "asymmetry": 0.38}, "C17": {"Vzz_1e21_V_per_m2": -1.69, "asymmetry": 0.15}, "C18": {"Vzz_1e21_V_per_m2": 1.51, "asymmetry": 0.83}, "H1": {"Vzz_1e21_V_per_m2": 2.83, "asymmetry": 0.05, "isotope": "2H", "quadrupole_coupling_size_MHz": 0.196, "highest_NQR_line_MHz": 0.149}, "H2": {"Vzz_1e21_V_per_m2": 2.9, "asymmetry": 0.06, "isotope": "2H", "quadrupole_coupling_size_MHz": 0.2, "highest_NQR_line_MHz": 0.154}, "H3": {"Vzz_1e21_V_per_m2": 2.95, "asymmetry": 0.09, "isotope": "2H", "quadrupole_coupling_size_MHz": 0.204, "highest_NQR_line_MHz": 0.158}, "H4": {"Vzz_1e21_V_per_m2": 2.66, "asymmetry": 0.04, "isotope": "2H", "quadrupole_coupling_size_MHz": 0.184, "highest_NQR_line_MHz": 0.14}, "H5": {"Vzz_1e21_V_per_m2": 2.81, "asymmetry": 0.05, "isotope": "2H", "quadrupole_coupling_size_MHz": 0.194, "highest_NQR_line_MHz": 0.148}, "H6": {"Vzz_1e21_V_per_m2": 2.82, "asymmetry": 0.04, "isotope": "2H", "quadrupole_coupling_size_MHz": 0.195, "highest_NQR_line_MHz": 0.148}, "H7": {"Vzz_1e21_V_per_m2": 2.8, "asymmetry": 0.04, "isotope": "2H", "quadrupole_coupling_size_MHz": 0.193, "highest_NQR_line_MHz": 0.147}, "H8": {"Vzz_1e21_V_per_m2": 2.92, "asymmetry": 0.07, "isotope": "2H", "quadrupole_coupling_size_MHz": 0.202, "highest_NQR_line_MHz": 0.155}, "H9": {"Vzz_1e21_V_per_m2": 2.77, "asymmetry": 0.04, "isotope": "2H", "quadrupole_coupling_size_MHz": 0.192, "highest_NQR_line_MHz": 0.146}, "H10": {"Vzz_1e21_V_per_m2": 2.89, "asymmetry": 0.06, "isotope": "2H", "quadrupole_coupling_size_MHz": 0.2, "highest_NQR_line_MHz": 0.153}, "H11": {"Vzz_1e21_V_per_m2": 2.78, "asymmetry": 0.03, "isotope": "2H", "quadrupole_coupling_size_MHz": 0.192, "highest_NQR_line_MHz": 0.146}, "H12": {"Vzz_1e21_V_per_m2": 2.86, "asymmetry": 0.06, "isotope": "2H", "quadrupole_coupling_size_MHz": 0.197, "highest_NQR_line_MHz": 0.151}, "H13": {"Vzz_1e21_V_per_m2": 2.71, "asymmetry": 0.03, "isotope": "2H", "quadrupole_coupling_size_MHz": 0.187, "highest_NQR_line_MHz": 0.142}, "H14": {"Vzz_1e21_V_per_m2": 2.79, "asymmetry": 0.05, "isotope": "2H", "quadrupole_coupling_size_MHz": 0.193, "highest_NQR_line_MHz": 0.147}, "O1": {"Vzz_1e21_V_per_m2": 11.7, "asymmetry": 0.11, "Vzz_axis": "towards a neighbouring S", "isotope": "17O", "quadrupole_coupling_size_MHz": 7.26, "highest_NQR_line_MHz": 2.17}, "O2": {"Vzz_1e21_V_per_m2": 11.6, "asymmetry": 0.14, "Vzz_axis": "towards a neighbouring S", "isotope": "17O", "quadrupole_coupling_size_MHz": 7.18, "highest_NQR_line_MHz": 2.15}, "O3": {"Vzz_1e21_V_per_m2": 11.6, "asymmetry": 0.11, "Vzz_axis": "towards a neighbouring S", "isotope": "17O", "quadrupole_coupling_size_MHz": 7.21, "highest_NQR_line_MHz": 2.16}, "O4": {"Vzz_1e21_V_per_m2": 11.6, "asymmetry": 0.09, "Vzz_axis": "towards a neighbouring S", "isotope": "17O", "quadrupole_coupling_size_MHz": 7.2, "highest_NQR_line_MHz": 2.16}, "S1": {"Vzz_1e21_V_per_m2": 16.4, "asymmetry": 0.44, "isotope": "33S", "quadrupole_coupling_size_MHz": 27.6, "highest_NQR_line_MHz": 14.2}, "S2": {"Vzz_1e21_V_per_m2": -0.77, "asymmetry": 0.72, "isotope": "33S", "quadrupole_coupling_size_MHz": 1.29, "highest_NQR_line_MHz": 0.699}, "S3": {"Vzz_1e21_V_per_m2": -0.89, "asymmetry": 0.09, "isotope": "33S", "quadrupole_coupling_size_MHz": 1.5, "highest_NQR_line_MHz": 0.751}}}, "structure": {"cell": {"a": 7.541, "b": 12.386, "c": 9.274, "beta": 111.76}, "sites": [["C", "2a", 0.0116, -0.0075, 0.2708], ["C", "2a", 0.0641, 0.5449, 0.6317], ["C", "2a", 0.0587, 0.5152, 0.8873], ["C", "2a", 0.0755, 0.3987, 0.2564], ["C", "2a", 0.1531, 0.1712, 0.8466], ["C", "2a", 0.2077, 0.619, 0.6975], ["C", "2a", 0.2017, 0.592, 0.9511], ["C", "2a", 0.2147, 0.4755, 0.281], ["C", "2a", 0.2773, 0.6451, 0.8553], ["C", "2a", 0.2698, 0.2971, 0.6811], ["C", "2a", 0.3022, 0.2429, 0.8314], ["C", "2a", 0.3665, 0.3266, 0.2297], ["C", "2a", 0.3838, 0.4349, 0.2678], ["C", "2a", 0.4134, 0.3579, 0.6771], ["C", "2a", 0.4354, 0.7243, 0.9005], ["C", "2a", 0.4411, 1, 0.7108], ["C", "2a", 0.4872, 0.7552, 0.7818], ["C", "2a", 0.4748, 0.2634, 0.9406], ["H", "2a", 0.0006, 0.4727, 0.9619], ["H", "2a", 0.0155, 0.5255, 0.5091], ["H", "2a", 0.0676, 0.9083, 0.7449], ["H", "2a", 0.0249, 0.2181, 0.8331], ["H", "2a", 0.1221, 0.9321, 0.3177], ["H", "2a", 0.1122, 0.1123, 0.752], ["H", "2a", 0.1357, 0.2864, 0.584], ["H", "2a", 0.1989, 0.5592, 0.3071], ["H", "2a", 0.2007, 0.1281, 0.9567], ["H", "2a", 0.2525, 0.611, 0.0735], ["H", "2a", 0.3155, 0.9616, 0.6252], ["H", "2a", 0.4262, 0.4073, 0.5853], ["H", "2a", 0.4176, 0.0061, 0.82], ["H", "2a", 0.4538, 0.0808, 0.6692], ["O", "2a", 0.2243, 0.7665, 0.4952], ["O", "2a", 0.2317, 0.8032, 0.1478], ["O", "2a", 0.3755, 0.9577, 0.0628], ["O", "2a", 0.4574, 0.6164, 0.5576], ["S", "2a", 0.1482, 0.2758, 0.217], ["S", "2a", 0.3412, 0.689, 0.6073], ["S", "2a", 0.4001, 0.8538, 0.1392]], "relaxed_in": "r²SCAN+rVV10", "starting_structure": "a measured one from the Crystallography Open Database"}, "ground_state": {"method": "r²SCAN+rVV10", "program": "dft", "energy_above_hull_meV_per_atom": 277, "magnetic_order": "none"}, "notes_on_the_results": {"notes": ["By Löwdin's projections, O1's p orbital along the axis of Vzz holds 1.45 electrons, and the two across it 1.75 each on average; O3's p orbital along the axis of Vzz holds 1.45 electrons, and the two across it 1.75 each on average; O4's p orbital along the axis of Vzz holds 1.45 electrons, and the two across it 1.74 each on average. These counts move charge from anions to cations, so they compare only between sites with like neighbours, and to about 0.03 electron. In our tests such counts followed large changes of a gradient, but not always those of about 10%.", "Where the asymmetry is near 1, Vzz's sign and axis say little.", "The remaining notes are on the crystal's structure and ground state.", "Its volume ends 7% smaller than in the measured structure from which it began. The calculation leaves out thermal and zero-point expansion."]}, "run_times": {"this_property": ["r²SCAN+rVV10 single point with electric field gradients (78 atoms, 48 k-points): 75 s on 16 vCPUs (Intel Xeon).", "r²SCAN+rVV10 single point (78 atoms, 48 k-points): 2.1 min on 16 vCPUs (Intel Xeon).", "Together these used 54 vCPU-minutes."]}}